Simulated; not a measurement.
{"formula": "GdVO3", "space_group": "Pc", "property": "effective masses", "method": {"name": "r²SCAN+U without spin–orbit coupling or phonons, as the bare bands' conductivity masses, averaged over each edge's carriers at 300 K", "program": "The DFT code and BoltzTraP2 26.3.1"}, "notes": ["A carrier's mass is the harmonic mean over directions.", "The distance to the next band is the least at one k-point, among the states within 0.1 eV of the edge.", "Spin–orbit coupling on its heavy atoms can change the masses markedly.", "The moments are held in their order, which a real crystal may have lost at 300 K. Another order, even of nearly the same energy, can halve or double a heavy mass.", "These masses can depend strongly on the U, and with the same U two codes differed by a quarter in one of our tests. Real carriers in such a crystal may hop as small polarons, which are left out.", "The remaining notes are on the crystal's structure and ground state.", "In our tests on oxides, the gap in r²SCAN with a U missed measured ones by 0.5 eV on average, and was about as often too wide as too narrow.", "r²SCAN+U can choose the wrong magnetic order, or give one to a crystal that really has none.", "With a U, an order of the d orbitals can distort a crystal far more than it really does."], "caution": "Some of these results are doubtful; see the notes after them.", "structure": {"cell": {"a": 3.996, "b": 3.893, "c": 7.714, "beta": 90.51}, "sites": [["Gd", "2a", 0, 0.1117, 0], ["V", "2a", 0.4984, 0.4467, 0.2988], ["O", "2a", 0.4934, 0.4716, 0.0525], ["O", "2a", 0.4992, 0.0408, 0.815], ["O", "2a", 0.9974, 0.4175, 0.315]], "relaxed_in": "r²SCAN+U (U = 1 eV on V)", "starting_structure": "a calculated one from the Open Quantum Materials Database"}, "values": {"electron_mass_mₑ": 1.4, "electron_masses_by_direction_mₑ": {"along c": 0.72, "along b": 1.4, "along a": 15}, "electron_density_of_states_mass_mₑ": 2.2, "effective_density_of_conduction_states_at_300_K_per_cm3": 8e+19, "distance_to_the_next_conduction_band_of_its_spin_eV": 0.6, "hole_mass_mₑ": 3.6, "hole_masses_by_direction_mₑ": {"at 4° from a": 1.8, "at 4° from the normal to the ab plane": 4.4, "along b": 15}, "hole_density_of_states_mass_mₑ": 8.0, "effective_density_of_valence_states_at_300_K_per_cm3": 5.7e+20, "distance_to_the_next_valence_band_of_its_spin_eV": 0.0}, "ground_state": {"method": "r²SCAN+U", "program": "dft", "energy_above_hull_meV_per_atom": 196, "magnetic_order": "antiferromagnetic"}, "notes_on_the_results": {"notes": ["The gap of these bands, 0.74 eV, is well under HSE06's, 2.05, but HSE06 can overstate the gaps of such compounds, so either may be the nearer.", "The magnetic cell is twice as large as the crystal's primitive cell. That folds the bands, so the next band can be the same one, brought from another wavevector.", "The remaining notes are on the crystal's structure and ground state.", "The crystal's structure is within 0.1 Å of space group Pmc2_1.", "The crystal's relaxation began in space group P4mm with 5 atoms in the primitive cell, and didn't keep that symmetry.", "The crystal lies 196 meV per atom above another structure of this formula, one from the Materials Project in space group Pnma."], "on_the_method": {"known_error": "We have no test on magnets or on bands as narrow as its holes', whose masses depend strongly on the functional and the U, and whose real carriers often hop as small polarons."}}, "run_times": {"this_property": ["r²SCAN+U single point with band energies, 6 runs (20 atoms, 168 k-points, spin-polarised): from 51 s (bands at 1 k-point) to 2.2 min (bands at 320 k-points) on 16 vCPUs (AMD EPYC), summing to 9.3 min.", "BoltzTraP2, band interpolation and Boltzmann transport (20 atoms, 10 bands, 643 irreducible k-points): 12 s on 4 vCPUs (AMD EPYC).", "Together these used 2.5 vCPU-hours."]}}